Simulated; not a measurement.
{"formula": "Sr2Cu3O4Br2", "space_group": "I4/mmm", "property": "lattice thermal conductivity", "of": {"temperature_K": 600}, "method": {"name": "the phonons' Boltzmann equation with three-phonon, four-phonon and isotope scattering but none by spins, and wave-like tunnelling between branches, on forces from r²SCAN", "program": "The DFT code, phono3py 4.13 and FourPhonon 1.3, with our own scripts for the force constants", "known_error": "In our test of r²SCAN near 300 K on 7 crystals with such strongly damped phonons, it was typically a factor of 1.4 from the measured value, and mostly too low. None of those was a metal or a magnet, or held hydrogen."}, "notes": ["The conductivity is a mean over directions, for the perfect lattice as it is at 0 K, whether or not that survives to this temperature.", "The force constants were fitted to the forces in 80 randomly displaced supercells, without the long-range forces of Born charges, for which the crystal's gap in r²SCAN is too narrow.", "The strongest bonds set the cubic forces' share, which says little of a loosely held atom.", "The carriers' medians are weighted by the heat that each mode carries, and that of the free path needn't be the product of the other two. These medians follow whichever modes still carry the heat, so more scattering can raise them.", "The carriers' speed along a direction is only its part that way, and the figures that name no direction are of the mean.", "Branches are counted from the lowest at each wavevector.", "The phonons' mesh has 810 wavevectors, and a listed mode's share of the heat is that of all its equivalent wavevectors together. The modes nearest Γ also stand for the longer waves that the mesh misses, so their shares, and those of the lowest frequencies, depend on the mesh. The four-phonon rates are sampled at random, so the lifetime and share of a mode that is scattered mostly that way can be far off.", "Tunnelling between branches is in the conductivity, and is left out of the shares of the heat and of the medians.", "An element's sites are numbered in the order in which the structure lists them.", "The heat capacity and the diffusivity too are the vibrations' alone.", "Wavevectors q are in the reciprocal axes of the conventional cell.", "The remaining notes are on the crystal's structure and ground state.", "r²SCAN can choose the wrong magnetic order, or give one to a crystal that really has none."], "caution": "Some of these results are doubtful; see the notes after them.", "structure": {"cell": {"a": 5.47, "c": 13.479}, "sites": [["Sr", "4e", 0, 0, 0.3705], ["Cu", "2a", 0, 0, 0], ["Cu", "4c", 0, 0.5, 0], ["O", "8h", 0.251, 0.251, 0], ["Br", "4d", 0, 0.5, 0.25]], "relaxed_in": "r²SCAN", "starting_structure": "a measured one from the Crystallography Open Database"}, "values": {"conductivity_W_per_m_K": 1.9, "conductivity_by_axis_W_per_m_K": {"a": 2.4, "b": 2.4, "c": 0.71}, "isotopically_pure_conductivity_W_per_m_K": 1.9, "conductivity_in_100_nm_grains_W_per_m_K": 1.7, "conductivity_by_axis_within_one_100_nm_grain_W_per_m_K": {"a": 2.2, "b": 2.2, "c": 0.53}, "frequency_below_which_heat_is_carried_in_100_nm_grains_cm-1": {"50%": 79, "90%": 300}, "percent_of_heat_by_the_lowest_three_branches_in_100_nm_grains": 47, "lattice_thermal_diffusivity_mm2_per_s": 0.85, "isochoric_heat_capacity_MJ_per_m3_K": 2.17, "heat_carriers": {"median_free_path_nm": 4.0, "median_speed_km_per_s": 2.1, "median_lifetime_ps": 2.2, "percent_of_heat_capacity_that_carries_half_the_heat": 3.9}, "heat_carriers_along_the_best_direction": {"median_speed_km_per_s": 2.0, "median_lifetime_ps": 1.9, "percent_of_heat_capacity_that_carries_half_the_heat": 3.0}, "heat_carriers_along_the_worst_direction": {"median_speed_km_per_s": 1.7, "median_lifetime_ps": 11, "percent_of_heat_capacity_that_carries_half_the_heat": 0.12}, "frequency_below_which_heat_is_carried_cm-1": {"50%": 67, "90%": 291}, "percent_of_heat_by_frequency_cm-1": {"0 to 50": 38, "50 to 100": 24, "100 to 150": 10, "150 to 200": 5, "200 to 250": 6, "250 to 300": 8, "300 to 350": 1, "350 to 400": 1, "400 to 450": 1, "450 to 500": 2, "over 500": 4}, "percent_of_heat_by_branch": {"1": 18, "2": 17, "3": 18, "4": 2, "5": 2, "6": 2, "7 to 33": 41}, "modes_that_carry_the_most_heat": [{"branch": 3, "at": "q = (1/9, 0, 1/5)", "equivalent_wavevectors": 8, "frequency_cm-1": 42, "speed_km_per_s": 4.9, "lifetime_ps": 5.7, "percent_of_heat": 3.0}, {"branch": 3, "at": "q = (1/9, 0, 0)", "equivalent_wavevectors": 4, "frequency_cm-1": 40, "speed_km_per_s": 5.1, "lifetime_ps": 6.7, "percent_of_heat": 2.4}, {"branch": 2, "at": "q = (1/9, 0, 1/5)", "equivalent_wavevectors": 8, "frequency_cm-1": 23, "speed_km_per_s": 2.9, "lifetime_ps": 11, "percent_of_heat": 2.1}, {"branch": 1, "at": "q = (1/9, 0, 1/5)", "equivalent_wavevectors": 8, "frequency_cm-1": 18, "speed_km_per_s": 2.1, "lifetime_ps": 21, "percent_of_heat": 1.9}, {"branch": 1, "at": "q = (1/9, 0, 0)", "equivalent_wavevectors": 4, "frequency_cm-1": 13, "speed_km_per_s": 1.9, "lifetime_ps": 36, "percent_of_heat": 1.9}, {"branch": 3, "at": "q = (0, 0, 1/5)", "equivalent_wavevectors": 2, "frequency_cm-1": 15, "speed_km_per_s": 3.1, "lifetime_ps": 46, "percent_of_heat": 1.9}, {"branch": 2, "at": "q = (1/9, 1/9, 1/5)", "equivalent_wavevectors": 8, "frequency_cm-1": 33, "speed_km_per_s": 2.8, "lifetime_ps": 11, "percent_of_heat": 1.8}, {"branch": 2, "at": "q = (1/9, 0, 0)", "equivalent_wavevectors": 4, "frequency_cm-1": 21, "speed_km_per_s": 3.1, "lifetime_ps": 12, "percent_of_heat": 1.6}], "heat_capacity_weighted_anharmonic_linewidth_percent_of_frequency": 6.4, "cubic_forces_at_classical_thermal_displacements_percent_of_harmonic": 28, "four_phonon_percent_of_heat_carrying_phonons_scattering": 17, "tunnelling_percent_of_conductivity": 17}, "ground_state": {"method": "r²SCAN", "program": "dft", "energy_above_hull_meV_per_atom": 10, "magnetic_order": "ferrimagnetic", "kind_of_order_is_decided_in_this_method": false}, "notes_on_the_results": {"notes": ["The forces are those of the ferrimagnetic state that was calculated, at 0 K. Its spins then have less symmetry than the crystal, so the fit averages the force constants over their domains, and misses the harmonic forces by 3.7%. Heat that the spins carry is left out, and so is their scattering of phonons. That scattering would lower the lattice's part, above all where the spins are disordered. In our test at 300 K, MnF₂, MnO and MnTe, and NiO and Fe₂O₃ with a U, came out at 0.7 to 1.4 times their measured conductivities, but Cr₂O₃ at 3.4 times.", "The conductivity would be 20% higher without four-phonon scattering, and unchanged in the relaxation-time approximation.", "Our own correction for the longest sound waves, which phono3py's mesh samples poorly, gives 7% of the conductivity.", "The grains' walls are taken to scatter every phonon. The conductivity in grains includes 0.32 W/(m K) of tunnelling, which was calculated again with the walls' scattering added to the modes' widths. The values by axis within one grain include tunnelling.", "Tunnelling isn't calculated again for the mean values without four-phonon scattering and with one isotope of each element, but is held at 0.32 W/(m K).", "By the fitted force constants, the lowest optical mode at Γ is 80 cm⁻¹, moving the atoms mostly along c, with 100% of its kinetic energy on Br; and the lowest mode of the waves that double the cell, at the zone-boundary point q = (0, 0, 1), is 36 cm⁻¹, moving the atoms mostly perpendicular to c, with 48% of its kinetic energy on Cu (32% on Cu2 and 17% on Cu1), 29% on Sr and 16% on O. Under 40 cm⁻¹ the fit can be off by tens of cm⁻¹, and can hide a weak instability. A mode can be low because its atoms are heavy, so these shares needn't show which atom is held most loosely.", "At 600 K its phonons are strongly damped. Heat then also shifts their frequencies, which is left out, and can change the value by a third or more.", "A separate calculation of its harmonic spectrum, by frozen waves, found no imaginary mode at its own wavevectors.", "The remaining notes are on the crystal's structure and ground state.", "The magnetic order is undecided, since the lowest states are too close to rank with confidence.", "Without a U, the gap in r²SCAN of a compound with moments on an open d shell can be several times too narrow."]}, "run_times": {"this_property": ["Drawing of randomly displaced supercells: 1 s on 4 vCPUs (AMD EPYC).", "r²SCAN single point, 84 runs (spin-polarised): from 27 s (33 atoms, 32 k-points) to 4.2 min (55 atoms, 60 k-points) on 16 vCPUs (AMD EPYC), summing to 86 min.", "phono3py and FourPhonon, phonon Boltzmann transport with three-phonon scattering and randomly sampled four-phonon processes, after a fit of force constants to given forces (11 atoms, 810 three-phonon q-points): 3.4 min on 16 vCPUs (AMD EPYC).", "Together these used 24 vCPU-hours."]}}